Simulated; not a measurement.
{"formula": "PbMgMnCl6", "space_group": "P-31c", "property": "altermagnetism and spin splitting", "method": {"name": "r²SCAN+U+rVV10 (U = 1.7 eV on Mn)", "program": "dft", "known_error": "Its classing of a given order agreed with a second analysis for all 137 antiferromagnets in our tests, so it is as sure as the calculated order and structure."}, "notes": ["The values leave out spin–orbit coupling.", "The remaining notes are on the crystal's structure and ground state.", "In our tests on five chlorides and bromides, the gap in r²SCAN with a U was up to 1.5 eV too narrow.", "With spin–orbit coupling a gap in r²SCAN+U+rVV10 is usually too narrow, so it needn't be nearer the real one than the gap without.", "r²SCAN+U+rVV10 can choose the wrong magnetic order, or give one to a crystal that really has none."], "structure": {"cell": {"a": 6.505, "c": 12.313}, "sites": [["Pb", "2b", 0, 0, 0], ["Mg", "2c", "1/3", "2/3", 0.25], ["Mn", "2d", "2/3", "1/3", 0.25], ["Cl", "12i", 0.0039, 0.3666, 0.1345]], "relaxed_in": "r²SCAN+U+rVV10 (U = 1.7 eV on Mn)", "starting_structure": "a calculated one from the Alexandria database"}, "values": {"is_altermagnet": false, "largest_spin_moment_within_a_sphere_μB": 4.49}, "ground_state": {"method": "r²SCAN+U+rVV10", "program": "dft", "energy_above_hull_meV_per_atom": 21, "magnetic_order": "antiferromagnetic"}, "notes_on_the_results": {"notes": ["In the calculated order, spins are parallel out to 6.50 Å, and opposed in all of the Mn–Mn pairs at 7.21 Å and in all at 9.71 Å. The real crystal's pattern can be another.", "It isn't an altermagnet, since an inversion takes one spin's atoms to the other's, which makes the two spins' bands the same at every k-point. None of the orders that were searched is one."]}}